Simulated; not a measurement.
{"material": "amorphous La₃₉Al₃₅Hf₂₆ oxynitride with 50% N", "family": "amorphous high-κ oxides", "design": {"base": "Hf", "second": "Al", "second_percent": 35, "third": "La", "third_percent": 39, "fourth": null, "fourth_percent": 0, "nitrogen": 50}, "nominal_atomic_percent": {"Al": 15.19, "Hf": 11.28, "La": 16.93, "N": 28.3, "O": 28.3}, "method": "One cell of this glass, which learned potentials quenched from the melt and DFT then relaxed. One cell's values scatter about the glass's. Springs kept the hot anions from pairing. So fast a quench leaves more disorder than a real glass has, and the composition may really crystallise or unmix. VASP then calculated the cells in r²SCAN+rVV10 at one k-point, without spin. A cell counts as relaxed if no force is over 0.15 eV/Å. A learned potential proposes how the ions follow a strain or a field, and directions in which it slides are pinned. That can leave one cell's modulus a fifth too high. The moduli are Voigt's averages, an upper bound. Neighbours are counted within 1.32 times the cation's usual distance to its three nearest anions, and their means are over the cations. The mean bond length averages each kind of bond's median. The formation energy is from the elements' crystals and molecules, whose runs had their own cutoff and k-meshes, with no correction. The electrons' responses are plain r²SCAN's. The spectrum is of independent electrons on a finer mesh, with the empty bands raised by HSE06's shift. Tauc's line is fitted where α is 30,000 to 200,000 per cm, and no gap is given where it ends well below the cells' lowest transitions. The index is at 633 nm, from ε∞ in a finite field, with that spectrum's dispersion.", "check_against_measurements": {"summary": "Against measurements on dense films and bulk glasses of oxides and oxynitrides, this method's mean error, and its root-mean-square error in a change, were: density 1% low and 5% (45 cases); Young's modulus 18% low and 21% (29 cases); index 1% high and 3% (34 cases); dielectric constant κ 3% low and 37% (76 cases); Tauc gap 13% low and 23% (31 cases, and 1 with no value). Over amorphous materials of all sorts, they were 1% high and 2% for 50 bond lengths, and 1% high and 13% for 53 coordination numbers. No formation energy or thermal conductivity was compared.", "properties": {"density": {"bar": "met", "least_change_taken_as_resolved": "12%"}, "Young's modulus": {"bar": "missed, with an error in a change of 21% (23% among films), against a bar of 11% and 64% for predicting no change", "least_change_taken_as_resolved": "26%"}, "refractive index": {"bar": "missed, with an error in a change of 4.1% among films, against a bar of 3.5% and 19% for predicting no change", "least_change_taken_as_resolved": "7%"}, "dielectric constant κ": {"bar": "missed, with an error in a change of 37% (45% among films), against a bar of 15% and 90% for predicting no change", "least_change_taken_as_resolved": "57%"}, "Tauc gap": {"bar": "missed, with an error in a change of 23%, against a bar of 9% and 39% for predicting no change", "least_change_taken_as_resolved": "26%"}, "mean bond length": {"bar": "missed, with an error in a change of 2.7% among films, against a bar of 2% and 22% for predicting no change", "least_change_taken_as_resolved": "4%"}, "mean coordination number": {"bar": "missed, with an error in a change of 13% (15% among films), against a bar of 10% and 69% for predicting no change", "least_change_taken_as_resolved": "17%"}}}, "known_limit": "In the comparison with measurements, five of nine films with much La or Zr had a calculated κ of 1.6 to 1.8 times the measured one, though two of LaLuO₃ had a third too little. So a rise in κ that comes from adding either may not be real.", "atoms_in_the_cell": {"Al": 15, "Hf": 11, "La": 17, "N": 28, "O": 28}, "density_g_per_cm3": 6.503, "youngs_modulus_gpa": 121.724, "mean_coordination": 5.442, "mean_bond_length_angstrom": 2.25, "formation_energy_ev_per_atom": -2.525, "static_dielectric_constant": 22.052, "refractive_index": 2.29, "tauc_gap_ev": 3.382, "bulk_modulus_gpa": 105.293, "shear_modulus_gpa": 46.555, "electronic_dielectric_constant": 4.955, "hse06_gap_between_levels_at_gamma_ev": 3.446, "failures": [], "structure_from_the_learned_potential": {"cubic_cell_side_angstrom": 11.261, "positions_angstrom": {"Al": [[1.868, 0.815, 1.605], [9.588, 4.588, 2.293], [2.995, 2.972, 5.125], [10.531, 6.482, 0.413], [8.378, 1.858, 0.159], [4.898, 5.313, 4.794], [0.704, 8.099, 9.45], [1.98, 10.918, 9.896], [4.963, 7.671, 6.366], [7.681, 3.243, 4.317], [4.021, 1.156, 6.502], [2.68, 9.664, 7.017], [3.906, 11.253, 4.067], [3.708, 8.463, 9.251], [9.49, 6.207, 8.638]], "Hf": [[2.862, 7.791, 4.072], [0.086, 7.752, 6.295], [6.435, 8.732, 4.026], [7.336, 11.081, 2.34], [5.639, 3.329, 7.344], [8.113, 8.8, 7.259], [8.619, 3.087, 7.946], [6.056, 5.992, 8.831], [2.754, 2.751, 9.018], [5.136, 3.634, 10.693], [8.012, 4.66, 11.087]], "La": [[10.206, 11.256, 8.51], [5.941, 6.106, 2.092], [5.508, 0.109, 9.452], [2.867, 6.063, 11.037], [2.821, 5.661, 7.275], [7.057, 0.428, 5.608], [7.667, 8.449, 11.003], [7.856, 5.824, 5.776], [1.015, 10.79, 4.772], [10.106, 1.649, 2.696], [5.227, 2.457, 2.654], [1.952, 4.475, 2.568], [9.578, 7.948, 3.33], [0.993, 9.088, 1.4], [11.182, 3.252, 10.719], [4.353, 9.786, 1.384], [11.102, 3.743, 5.801]], "N": [[4.099, 4.321, 1.089], [7.495, 3.012, 6.242], [6.245, 4.379, 3.881], [5.432, 5.581, 6.6], [6.923, 3.912, 8.915], [8.281, 9.833, 3.572], [3.299, 10.166, 8.747], [4.466, 1.828, 4.807], [9.424, 3.937, 4.029], [3.092, 7.99, 6.261], [4.891, 7.195, 4.266], [4.245, 4.652, 9.117], [4.208, 1.918, 10.158], [3.139, 4.757, 4.666], [6.419, 8.88, 6.131], [5.59, 10.651, 3.494], [7.581, 1.598, 3.428], [7.837, 6.962, 8.32], [9.374, 3.174, 1.015], [2.843, 9.657, 3.395], [9.409, 7.754, 5.938], [6.403, 5.92, 10.867], [3.16, 2.812, 7.022], [9.716, 5.483, 10.306], [3.07, 11.025, 5.828], [2.282, 10.751, 0.413], [11.148, 5.422, 1.778], [5.609, 1.226, 7.443]], "O": [[0.818, 9.639, 6.918], [8.264, 5.582, 1.603], [3.32, 0.967, 2.574], [8.874, 0.421, 1.021], [8.008, 9.805, 9.151], [0.516, 9.811, 9.773], [9.02, 1.901, 9.737], [2.529, 6.957, 2.188], [4.043, 8.115, 10.931], [0.686, 5.853, 6.265], [9.545, 4.804, 7.499], [4.967, 7.68, 8.301], [8.908, 10.672, 6.76], [6.857, 2.776, 0.248], [1.58, 4.321, 9.557], [7.623, 7.037, 3.848], [0.729, 7.292, 11.015], [10.743, 7.472, 8.388], [1.301, 1.274, 9.383], [6.385, 8.398, 1.786], [1.35, 2.486, 4.503], [2.268, 7.44, 8.958], [10.264, 2.05, 7.263], [9.729, 8.05, 0.866], [6.315, 10.801, 0.454], [1.037, 2.366, 1.328], [0.487, 11.206, 2.515], [0.593, 8.3, 4.353]]}}, "structure_relaxed_by_dft": {"cubic_cell_side_angstrom": 11.246, "positions_angstrom": {"Al": [[1.861, 0.828, 1.612], [9.565, 4.596, 2.283], [2.988, 2.902, 5.138], [10.524, 6.477, 0.411], [8.379, 1.852, 0.158], [4.873, 5.286, 4.794], [0.694, 8.083, 9.444], [1.957, 10.91, 9.881], [4.938, 7.674, 6.322], [7.677, 3.243, 4.322], [4.033, 1.127, 6.532], [2.646, 9.666, 6.992], [3.911, 11.239, 4.065], [3.693, 8.465, 9.196], [9.483, 6.206, 8.619]], "Hf": [[2.826, 7.805, 4.056], [0.112, 7.763, 6.293], [6.433, 8.704, 3.997], [7.347, 11.075, 2.323], [5.616, 3.341, 7.356], [8.111, 8.792, 7.229], [8.617, 3.085, 7.93], [6.042, 6.001, 8.819], [2.75, 2.754, 9.016], [5.127, 3.607, 10.693], [7.991, 4.648, 11.052]], "La": [[10.17, 11.219, 8.488], [5.921, 6.075, 2.084], [5.49, 0.093, 9.456], [2.891, 6.09, 11.024], [2.818, 5.643, 7.269], [7.006, 0.426, 5.583], [7.67, 8.419, 11.006], [7.836, 5.81, 5.778], [1.004, 10.863, 4.777], [10.091, 1.684, 2.712], [5.213, 2.479, 2.684], [1.956, 4.467, 2.545], [9.584, 7.882, 3.345], [0.966, 9.103, 1.401], [11.165, 3.218, 10.683], [4.354, 9.776, 1.371], [11.096, 3.75, 5.789]], "N": [[4.097, 4.319, 1.106], [7.464, 3.052, 6.239], [6.234, 4.37, 3.884], [5.39, 5.536, 6.605], [6.932, 3.914, 8.927], [8.275, 9.78, 3.509], [3.27, 10.175, 8.718], [4.488, 1.79, 4.835], [9.417, 3.948, 4.028], [3.058, 7.992, 6.238], [4.87, 7.174, 4.286], [4.225, 4.612, 9.122], [4.2, 1.897, 10.145], [3.132, 4.667, 4.628], [6.408, 8.865, 6.114], [5.6, 10.647, 3.468], [7.597, 1.601, 3.432], [7.821, 6.937, 8.265], [9.358, 3.191, 1.0], [2.849, 9.666, 3.376], [9.422, 7.742, 5.903], [6.39, 5.934, 10.848], [3.204, 2.802, 7.03], [9.69, 5.5, 10.294], [3.071, 11.01, 5.815], [2.271, 10.754, 0.415], [11.123, 5.451, 1.808], [5.623, 1.208, 7.463]], "O": [[0.787, 9.663, 6.911], [8.233, 5.567, 1.598], [3.281, 1.006, 2.617], [8.901, 0.442, 1.032], [8.108, 9.76, 9.131], [0.509, 9.796, 9.762], [9.001, 1.891, 9.718], [2.563, 6.96, 2.163], [4.065, 8.148, 10.87], [0.707, 5.851, 6.26], [9.544, 4.799, 7.49], [4.937, 7.662, 8.251], [8.877, 10.668, 6.71], [6.84, 2.735, 0.264], [1.569, 4.323, 9.546], [7.606, 7.012, 3.839], [0.736, 7.283, 11.006], [10.723, 7.475, 8.365], [1.283, 1.29, 9.393], [6.305, 8.349, 1.794], [1.324, 2.35, 4.586], [2.256, 7.437, 8.933], [10.263, 2.068, 7.248], [9.723, 8.047, 0.854], [6.361, 10.736, 0.435], [1.035, 2.377, 1.329], [0.485, 11.213, 2.515], [0.624, 8.271, 4.333]]}}, "run_times": ["melt and quench on the learned potential PET-MAD-S 1.6 (with VASP's single points, to correct its pressure), 6 runs (99 to 104 atoms): 5,980 to 8,807 s each on 4 vCPUs (AMD EPYC).", "r²SCAN+rVV10 relaxation in VASP, 6 runs (99 to 104 atoms): 341 to 3,956 s each on 16 vCPUs (AMD EPYC).", "r²SCAN response to a field in VASP, 4 runs (99 atoms): 1,277 to 3,489 s each on 16 vCPUs (AMD EPYC, Intel Xeon).", "r²SCAN response to a field in VASP (again, by damped steps, as the Born charges had missed their sum rule) (99 atoms): 2,570 s on 16 vCPUs (Intel Xeon).", "r²SCAN+rVV10 force constants in VASP, 4 runs (99 atoms): 501 to 1,259 s each on 16 vCPUs (AMD EPYC, Intel Xeon).", "r²SCAN+rVV10 elastic constants in VASP, 6 runs (99 to 104 atoms): 834 to 2,186 s each on 16 vCPUs (AMD EPYC, Intel Xeon).", "HSE06 levels in VASP, 4 runs (99 atoms): 334 to 456 s each on 16 vCPUs (AMD EPYC, Intel Xeon).", "r²SCAN optical spectrum in VASP, 4 runs (99 atoms): 825 to 1,096 s each on 16 vCPUs (AMD EPYC, Intel Xeon)."]}